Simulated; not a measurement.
{"formula": "In2Cr3O8", "space_group": "C2/m", "property": "magnetic ground state among collinear orders", "method": {"name": "r²SCAN+U (U = 1 eV on Cr)", "program": "dft", "known_error": "On oxides and halides with a U in our tests, it told rightly whether a magnet has a net moment or is an antiferromagnet in 158 of 184, missed measured ordered moments by 0.3 μB on average, and gave an order to 10 of 11 that really have none. Its competing phases and elements may have used one too. Put on one zero, their energies agreed within 0.13 meV per atom in nine of ten, but about one magnetic run in fifty ended in another state."}, "notes": ["The moments are spins alone, and a site's is that within a sphere whose radius is about 0.4 of its atom's shortest bond.", "A label such as Cr1 counts that element's sites, in the structure's order."], "caution": "Some of these results are doubtful; see the notes after them.", "values": {"magnetic_order": "antiferromagnetic", "kind_of_order_is_decided_in_this_method": false, "net_moment_μB_per_formula_unit": 0.0, "site_moments_μB": {"Cr1": [2.39, -2.39], "Cr2": [2.14, -2.14], "O2": [0.1, -0.1]}, "list_of_orders": [{"order": "the ground state's order (spins opposed in none of the Cr2–Cr2 pairs at 2.84 Å, all of the Cr1–Cr2 pairs at 2.92 Å, none at 5.19 Å and all of the Cr2–Cr2 pairs at 5.28 Å)", "energy_meV_per_magnetic_atom": -3.2}, {"order": "spins opposed in none of the Cr2–Cr2 pairs at 2.84 Å, all of the Cr1–Cr2 pairs at 2.92 Å, all at 5.19 Å and none of the Cr2–Cr2 pairs at 5.28 Å", "energy_meV_per_magnetic_atom": -1.8}, {"order": "parallel spins", "energy_meV_per_magnetic_atom": 0}, {"order": "spins opposed in all of the Cr2–Cr2 pairs at 2.84 Å, all of the Cr1–Cr2 pairs at 2.92 Å, half at 5.19 Å and half of the Cr2–Cr2 pairs at 5.28 Å", "energy_meV_per_magnetic_atom": 61}]}, "structure": {"cell": {"a": 10.595, "b": 5.896, "c": 4.946, "beta": 110.06}, "sites": [["In", "4i", 0.2767, 0, 0.8383], ["Cr", "2a", 0, 0, 0], ["Cr", "4h", 0, 0.2578, 0.5], ["O", "4i", 0.1049, 0, 0.4177], ["O", "4i", 0.3988, 0, 0.5769], ["O", "8j", 0.1164, 0.2244, 0.9008]], "relaxed_in": "r²SCAN+U (U = 1 eV on Cr)", "starting_structure": "a calculated one from the Alexandria database"}, "ground_state": {"method": "r²SCAN+U", "program": "dft", "energy_above_hull_meV_per_atom": 25}, "notes_on_the_results": {"notes": ["By their coarse meshes of k-points, the list's energies can be several meV off.", "The magnetic order is undecided, since the lowest states are too close to rank with confidence. One of them has a net moment of 2.0 μB per formula unit, and the values are for another. Spins are parallel out to 2.86 Å, and opposed in all of the Cr1–Cr2 pairs at 2.90 Å and in none of the Cr2–Cr2 pairs at 3.04 Å. The spins form alternating (1 0 −1) layers, 2.5 Å apart.", "This is the lowest state found from 15 collinear starts. The list's distances and energies, per Cr, are from rougher runs with fewer k-points, on the structure relaxed from parallel spins. With the two compared states relaxed and with the full k-points, this state lies 7.0 meV per Cr below parallel spins. The list leaves out further states, from +10.3 up.", "The electrons with a U may settle in several states, and this is the lowest that a search found in this cell.", "The crystal comes out as a metal with its U, which suits insulators: a U favours moments, and an order of charges or orbitals that would open a gap can be missed."]}}